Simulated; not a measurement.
{"formula": "Th2Ru6C5", "space_group": "P4/mbm", "property": "electric field gradients and quadrupole couplings", "method": {"name": "r²SCAN", "program": "dft", "known_error": "In our tests on 74 crystals, 83 quadrupole couplings of various elements lay typically 10% from the measured ones, and within 25% four times in five, though small ones can be far off."}, "notes": ["The gradients are for atoms at rest. Vzz is the tensor's principal value of largest size. A coupling is the size of eQVzz/h, for the isotope's tabulated quadrupole moment Q (Stone, IAEA, INDC(NDS)-0833, 2021). A site's number counts its element's sites in the structure's order.", "Spin–orbit coupling is left out, which can move the gradients at and beside Th. In our tests it moved some heavy elements' by next to nothing, and Bi's in Bi₂Se₃ by over half.", "We haven't compared a gradient at Th with measurement, so the known error doesn't cover it."], "caution": "Some of these results are doubtful; see the notes after them.", "structure": {"cell": {"a": 9.103, "c": 4.179}, "sites": [["Th", "4g", 0.1736, 0.6736, 0], ["Ru", "2a", 0, 0, 0], ["Ru", "2c", 0, 0.5, 0.5], ["Ru", "8j", 0.0714, 0.2115, 0.5], ["C", "2b", 0, 0, 0.5], ["C", "8k", 0.374, 0.874, 0.1712]], "relaxed_in": "r²SCAN", "starting_structure": "a measured one from the Crystallography Open Database"}, "values": {"sites": {"Th": {"Vzz_1e21_V_per_m2": -12.3, "asymmetry": 0.27, "isotope": "229Th", "quadrupole_coupling_size_MHz": 926, "highest_NQR_line_MHz": 274}, "Ru1": {"Vzz_1e21_V_per_m2": -5.36, "asymmetry": 0.0, "Vzz_axis": "along c (towards a neighbouring C)", "isotope": "101Ru", "quadrupole_coupling_size_MHz": 59.6, "highest_NQR_line_MHz": 17.9}, "Ru2": {"Vzz_1e21_V_per_m2": 4.78, "asymmetry": 0.59, "Vzz_axis": "at right angles to c", "isotope": "101Ru", "quadrupole_coupling_size_MHz": 53.1, "highest_NQR_line_MHz": 15.0}, "Ru3": {"Vzz_1e21_V_per_m2": 6.45, "asymmetry": 0.44, "Vzz_axis": "at right angles to c", "isotope": "101Ru", "quadrupole_coupling_size_MHz": 71.8, "highest_NQR_line_MHz": 20.8}, "C1": {"Vzz_1e21_V_per_m2": -0.31, "asymmetry": 0.0}, "C2": {"Vzz_1e21_V_per_m2": -1.41, "asymmetry": 0.04}}}, "ground_state": {"method": "r²SCAN", "program": "dft", "energy_above_hull_meV_per_atom": 0, "magnetic_order": "none"}, "notes_on_the_results": {"notes": ["By Löwdin's projections, Ru1's d orbitals hold 7.31 electrons, and dxy + dx²−y² − (dxz + dyz)/2 − dz² is +0.53, with z along the axis of Vzz; Ru2's d orbitals hold 7.18 electrons, and dxy + dx²−y² − (dxz + dyz)/2 − dz² is −0.30, with z along the axis of Vzz; Ru3's d orbitals hold 7.16 electrons, and dxy + dx²−y² − (dxz + dyz)/2 − dz² is −0.32, with z along the axis of Vzz. These counts move charge from anions to cations, so they compare only between sites with like neighbours, and to about 0.03 electron. A positive imbalance makes Vzz more positive, but uneven p orbitals, which aren't counted, often outweigh it.", "At Th, C1 and C2, a coarser mesh of k-points may change the gradient by up to a quarter, or by 0.04 × 10²¹ V/m² where it is small."]}, "run_times": {"this_property": ["r²SCAN single point with electric field gradients (26 atoms, 300 k-points): 16 s on 16 vCPUs (AMD EPYC).", "r²SCAN single point with electric field gradients (26 atoms, 160 k-points): 41 s on 4 vCPUs (AMD EPYC).", "r²SCAN single point (26 atoms, 252 k-points): 21 s on 16 vCPUs (AMD EPYC).", "Together these used 13 vCPU-minutes."]}}